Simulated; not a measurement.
{"formula": "C7H9LiO9S", "space_group": "P-1", "property": "band gap", "method": {"name": "HSE06, without phonons or spin–orbit coupling, but for the values that name the coupling", "program": "dft", "known_error": ""}, "notes": ["Coordinates of k are in the reciprocal axes of the conventional cell."], "structure": {"cell": {"a": 6.388, "b": 8.286, "c": 10.566, "alpha": 99.52, "beta": 105.42, "gamma": 103.41}, "sites": [["Li", "2i", 0.1557, 0.4284, 0.2008], ["H", "2i", 0.0712, 0.6044, 0.4306], ["H", "2i", 0.1072, 0.1109, 0.1401], ["H", "2i", 0.126, 0.799, 0.0066], ["H", "2i", 0.117, 0.2488, 0.9742], ["H", "2i", 0.1173, 0.8287, 0.3273], ["H", "2i", 0.1772, 0.4482, 0.7931], ["H", "2i", 0.1806, 0.6062, 0.7279], ["H", "2i", 0.4002, 0.3296, 0.5932], ["H", "2i", 0.4134, 0.9382, 0.8578], ["C", "2i", 0.1889, 0.9095, 0.429], ["C", "2i", 0.224, 0.1636, 0.3318], ["C", "2i", 0.2135, 0.8354, 0.5379], ["C", "2i", 0.2555, 0.087, 0.449], ["C", "2i", 0.3081, 0.9396, 0.6706], ["C", "2i", 0.3482, 0.1919, 0.5791], ["C", "2i", 0.3743, 0.1177, 0.6891], ["O", "2i", 0.0371, 0.2336, 0.0407], ["O", "2i", 0.0809, 0.5055, 0.7397], ["O", "2i", 0.14, 0.0491, 0.2135], ["O", "2i", 0.1533, 0.6658, 0.5258], ["O", "2i", 0.2678, 0.3183, 0.3411], ["O", "2i", 0.2988, 0.3142, 0.8805], ["O", "2i", 0.3265, 0.8566, 0.7705], ["O", "2i", 0.332, 0.6053, 0.1514], ["O", "2i", 0.4336, 0.8472, 0.0548], ["S", "2i", 0.4853, 0.2555, 0.8522]], "relaxed_in": "r²SCAN+rVV10", "starting_structure": "a measured one from the Crystallography Open Database"}, "values": {"band_gap_eV": 3.17, "gap_type": "direct", "valence_top_at": "zone-boundary point k = (0, 0, 0.5)", "conduction_bottom_at": "zone-boundary point k = (0, 0, 0.5)", "least_direct_gap_eV": 3.17, "band_gap_with_spin_orbit_eV": 3.17}, "ground_state": {"method": "r²SCAN+rVV10", "program": "dft", "energy_above_hull_meV_per_atom": 120, "band_gap_eV": 2.44, "magnetic_order": "none"}, "notes_on_the_results": {"notes": ["The valence bands are as high at Γ, to within 0.01 eV.", "Spin–orbit coupling doesn't change the gap in r²SCAN on this structure, and so is taken not to change HSE06's.", "The remaining notes are on the crystal's structure and ground state.", "Its volume ends 5% smaller than in the measured structure from which it began. The calculation leaves out thermal and zero-point expansion."]}, "run_times": {"this_property": ["HSE06 single point with band energies (54 atoms, 24 k-points, bands at 4 k-points): 36 s on 32 vCPUs (Intel Xeon).", "r²SCAN single point, 2 runs (54 atoms): 10 s (24 k-points) and 14 s (72 k-points) on 16 vCPUs (AMD EPYC).", "r²SCAN single point with band energies, 2 runs (54 atoms, 24 k-points): 12 s (bands at 17 k-points) and 27 s (bands at 91 k-points) on 16 vCPUs (AMD EPYC).", "r²SCAN+SOC single point with band energies (54 atoms, 24 k-points, with a search for the band edges over many further k-points): 29 s on 16 vCPUs (AMD EPYC).", "Together these used 44 vCPU-minutes.", "Of these, the runs added for a study of the band edges with spin–orbit coupling (methods run: r²SCAN, r²SCAN+SOC) used 25 vCPU-minutes.", "A calculation may also rest on runs that weren't added for it."]}}